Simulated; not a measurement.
{"material": "amorphous Ga₅₆Al₃₆Sn₈ oxide", "family": "amorphous oxide semiconductors", "design": {"base": "Ga", "second": "Sn", "second_percent": 8, "third": "Al", "third_percent": 36, "fourth": null, "fourth_percent": 0}, "nominal_atomic_percent": {"Al": 14.17, "Ga": 22.05, "O": 60.63, "Sn": 3.15}, "method": "One cell of this glass, which learned potentials quenched from the melt and DFT then relaxed. One cell's values scatter about the glass's. Springs kept the hot anions from pairing. So fast a quench leaves more disorder than a real glass has, and the composition may really crystallise or unmix. VASP then calculated the cells in r²SCAN+rVV10 at one k-point, without spin. A cell counts as relaxed if no force is over 0.15 eV/Å. A learned potential proposes how the ions follow a strain or a field, and directions in which it slides are pinned. That can leave one cell's modulus a fifth too high. The moduli are Voigt's averages, an upper bound. Neighbours are counted within 1.32 times the cation's usual distance to its three nearest anions, and their means are over the cations. The mean bond length averages each kind of bond's median. The formation energy is from the elements' crystals and molecules, whose runs had their own cutoff and k-meshes, with no correction. The electrons' responses are plain r²SCAN's. The spectrum is of independent electrons on a finer mesh, with the empty bands raised by HSE06's shift. Tauc's line is fitted where α is 30,000 to 200,000 per cm, and no gap is given where it ends well below the cells' lowest transitions. The index is at 633 nm, from ε∞ in a finite field, with that spectrum's dispersion.", "check_against_measurements": {"summary": "Against measurements on dense films and bulk glasses of oxides and oxynitrides, this method's mean error, and its root-mean-square error in a change, were: density 1% low and 5% (45 cases); Young's modulus 18% low and 21% (29 cases); index 1% high and 3% (34 cases); dielectric constant κ 3% low and 37% (76 cases); Tauc gap 13% low and 23% (31 cases, and 1 with no value). Over amorphous materials of all sorts, they were 1% high and 2% for 50 bond lengths, and 1% high and 13% for 53 coordination numbers. No formation energy or thermal conductivity was compared.", "properties": {"density": {"bar": "met", "least_change_taken_as_resolved": "12%"}, "Young's modulus": {"bar": "missed, with an error in a change of 21% (23% among films), against a bar of 11% and 64% for predicting no change", "least_change_taken_as_resolved": "26%"}, "refractive index": {"bar": "missed, with an error in a change of 4.1% among films, against a bar of 3.5% and 19% for predicting no change", "least_change_taken_as_resolved": "7%"}, "dielectric constant κ": {"bar": "missed, with an error in a change of 37% (45% among films), against a bar of 15% and 90% for predicting no change", "least_change_taken_as_resolved": "57%"}, "mean bond length": {"bar": "missed, with an error in a change of 2.7% among films, against a bar of 2% and 22% for predicting no change", "least_change_taken_as_resolved": "4%"}, "mean coordination number": {"bar": "missed, with an error in a change of 13% (15% among films), against a bar of 10% and 69% for predicting no change", "least_change_taken_as_resolved": "17%"}}}, "atoms_in_the_cell": {"Al": 14, "Ga": 22, "O": 60, "Sn": 3}, "density_g_per_cm3": 4.861, "youngs_modulus_gpa": 153.915, "mean_coordination": 4.872, "mean_bond_length_angstrom": 1.894, "formation_energy_ev_per_atom": -2.428, "static_dielectric_constant": 9.937, "refractive_index": 1.845, "bulk_modulus_gpa": 133.658, "shear_modulus_gpa": 58.833, "electronic_dielectric_constant": 3.322, "hse06_gap_between_levels_at_gamma_ev": 3.859, "failures": [], "structure_from_the_learned_potential": {"cubic_cell_side_angstrom": 10.339, "positions_angstrom": {"Al": [[3.627, 4.065, 5.947], [5.338, 3.215, 3.112], [4.803, 7.197, 7.262], [0.938, 6.202, 1.094], [5.817, 5.729, 9.468], [7.45, 7.831, 4.548], [2.341, 9.293, 1.953], [5.159, 1.881, 5.49], [7.114, 1.151, 2.725], [10.13, 7.154, 5.111], [3.843, 4.692, 0.568], [7.885, 2.053, 6.989], [3.118, 7.509, 9.934], [0.671, 4.295, 4.302]], "Ga": [[5.97, 9.752, 6.039], [1.953, 10.104, 8.56], [6.99, 8.342, 8.743], [2.284, 6.403, 3.405], [2.499, 2.396, 1.515], [0.042, 1.591, 3.725], [2.378, 6.418, 6.312], [6.73, 5.656, 2.095], [7.072, 2.784, 10.281], [9.728, 3.761, 1.678], [9.968, 9.164, 0.012], [8.661, 5.749, 10.073], [0.879, 2.056, 6.766], [4.783, 7.895, 3.397], [0.216, 7.178, 8.325], [9.157, 9.614, 6.868], [1.323, 4.239, 8.905], [7.796, 5.443, 7.074], [9.792, 9.422, 2.854], [6.957, 8.626, 1.204], [8.125, 4.541, 4.562], [9.599, 1.814, 9.396]], "O": [[2.572, 5.97, 0.335], [6.235, 9.448, 10.036], [4.05, 6.285, 3.232], [6.083, 10.139, 2.093], [8.74, 8.982, 8.61], [4.196, 3.127, 4.551], [4.273, 0.308, 5.605], [8.667, 9.168, 1.313], [1.562, 7.579, 2.098], [3.245, 8.124, 6.593], [4.523, 4.444, 9.267], [1.768, 8.348, 9.035], [5.392, 1.925, 9.931], [9.944, 5.416, 5.151], [5.716, 8.257, 4.897], [6.505, 4.57, 3.553], [3.61, 8.763, 0.743], [7.209, 7.101, 10.177], [2.213, 4.919, 5.053], [8.797, 0.699, 3.253], [6.156, 1.824, 4.01], [0.14, 2.956, 8.252], [1.493, 5.864, 7.91], [10.24, 8.071, 6.663], [3.341, 9.075, 3.459], [3.93, 3.53, 1.926], [1.66, 0.311, 6.818], [7.241, 4.512, 9.589], [4.893, 3.012, 6.879], [2.492, 3.242, 10.113], [7.812, 9.163, 5.722], [0.889, 10.215, 4.123], [2.447, 3.253, 7.323], [0.171, 4.764, 0.132], [1.005, 5.172, 2.678], [7.672, 6.265, 5.351], [6.606, 2.58, 1.764], [7.878, 1.889, 8.738], [4.102, 5.714, 6.5], [8.931, 2.451, 0.63], [8.502, 5.344, 1.592], [5.708, 8.744, 7.513], [6.545, 1.121, 6.427], [9.338, 3.527, 3.54], [0.85, 2.497, 2.253], [9.12, 5.943, 8.238], [0.832, 2.636, 5.037], [6.647, 7.481, 2.712], [5.359, 5.612, 0.917], [3.459, 0.632, 9.056], [6.387, 6.308, 7.798], [0.7, 9.823, 1.482], [4.483, 7.04, 9.028], [3.165, 0.715, 1.618], [9.177, 7.969, 3.868], [9.4, 1.104, 6.64], [0.302, 0.296, 9.33], [1.538, 7.411, 4.841], [10.19, 7.237, 10.267], [7.898, 3.728, 6.297]], "Sn": [[4.009, 2.616, 8.615], [4.727, 0.184, 0.418], [2.565, 9.57, 5.279]]}}, "structure_relaxed_by_dft": {"cubic_cell_side_angstrom": 10.331, "positions_angstrom": {"Al": [[3.628, 4.067, 5.936], [5.33, 3.21, 3.114], [4.799, 7.203, 7.245], [0.936, 6.196, 1.095], [5.815, 5.732, 9.456], [7.434, 7.823, 4.545], [2.35, 9.278, 1.95], [5.152, 1.88, 5.488], [7.102, 1.146, 2.729], [10.118, 7.148, 5.109], [3.839, 4.685, 0.568], [7.875, 2.056, 6.977], [3.117, 7.498, 9.922], [0.669, 4.287, 4.302]], "Ga": [[5.955, 9.746, 6.031], [1.952, 10.093, 8.543], [6.986, 8.328, 8.726], [2.287, 6.378, 3.411], [2.495, 2.385, 1.513], [0.03, 1.592, 3.729], [2.374, 6.418, 6.31], [6.718, 5.654, 2.098], [7.067, 2.785, 10.276], [9.728, 3.761, 1.686], [9.973, 9.159, 0.016], [8.664, 5.753, 10.074], [0.882, 2.062, 6.761], [4.783, 7.889, 3.387], [0.211, 7.188, 8.32], [9.152, 9.617, 6.856], [1.322, 4.248, 8.903], [7.797, 5.437, 7.073], [9.798, 9.411, 2.854], [6.959, 8.614, 1.198], [8.114, 4.537, 4.558], [9.588, 1.82, 9.392]], "O": [[2.566, 5.957, 0.326], [6.243, 9.455, 10.018], [4.057, 6.267, 3.216], [6.074, 10.122, 2.1], [8.75, 8.964, 8.601], [4.186, 3.123, 4.544], [4.254, 0.313, 5.593], [8.669, 9.161, 1.314], [1.566, 7.567, 2.096], [3.233, 8.128, 6.6], [4.531, 4.436, 9.263], [1.764, 8.338, 9.039], [5.388, 1.924, 9.921], [9.952, 5.411, 5.16], [5.693, 8.221, 4.919], [6.488, 4.564, 3.557], [3.62, 8.744, 0.741], [7.2, 7.094, 10.18], [2.217, 4.923, 5.034], [8.779, 0.695, 3.25], [6.158, 1.823, 4.019], [0.137, 2.965, 8.246], [1.494, 5.865, 7.907], [10.241, 8.075, 6.651], [3.335, 9.067, 3.459], [3.929, 3.526, 1.927], [1.651, 0.31, 6.803], [7.239, 4.517, 9.576], [4.893, 3.015, 6.871], [2.496, 3.24, 10.104], [7.798, 9.154, 5.715], [0.882, 10.206, 4.124], [2.45, 3.257, 7.309], [0.172, 4.758, 0.133], [0.988, 5.155, 2.67], [7.672, 6.26, 5.346], [6.588, 2.574, 1.769], [7.867, 1.893, 8.724], [4.11, 5.714, 6.488], [8.918, 2.448, 0.639], [8.496, 5.336, 1.608], [5.685, 8.755, 7.518], [6.53, 1.123, 6.436], [9.331, 3.513, 3.553], [0.843, 2.485, 2.246], [9.121, 5.944, 8.233], [0.856, 2.638, 5.029], [6.645, 7.479, 2.726], [5.35, 5.615, 0.908], [3.457, 0.635, 9.048], [6.394, 6.331, 7.794], [0.721, 9.822, 1.475], [4.476, 7.027, 9.012], [3.176, 0.704, 1.618], [9.164, 7.956, 3.867], [9.39, 1.119, 6.615], [0.305, 0.302, 9.316], [1.535, 7.416, 4.835], [10.181, 7.225, 10.273], [7.885, 3.721, 6.292]], "Sn": [[4.008, 2.616, 8.603], [4.73, 0.181, 0.41], [2.551, 9.554, 5.273]]}}, "run_times": ["melt and quench on the learned potential PET-MAD-S 1.6 (with VASP's single points, to correct its pressure), 6 runs (99 to 102 atoms): 2,956 to 4,587 s each on 16 vCPUs (AMD EPYC).", "r²SCAN+rVV10 relaxation in VASP, 6 runs (99 to 102 atoms): 454 to 2,217 s each on 16 vCPUs (AMD EPYC, Intel Xeon).", "r²SCAN response to a field in VASP, 4 runs (99 atoms): 804 to 1,861 s each on 16 vCPUs (AMD EPYC, Intel Xeon).", "r²SCAN+rVV10 force constants in VASP, 4 runs (99 atoms): 990 to 1,600 s each on 16 vCPUs (AMD EPYC, Intel Xeon).", "r²SCAN+rVV10 elastic constants in VASP, 6 runs (99 to 102 atoms): 1,614 to 2,535 s each on 16 vCPUs (AMD EPYC, Intel Xeon).", "HSE06 levels in VASP, 4 runs (99 atoms): 169 to 297 s each on 16 vCPUs (AMD EPYC, Intel Xeon).", "r²SCAN optical spectrum in VASP, 4 runs (99 atoms): 1,585 to 2,262 s each on 16 vCPUs (AMD EPYC)."]}